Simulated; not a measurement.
{"material": "amorphous SiO₂/largely crystalline HfO₂ with an oxide layer of 75% Ba and 25% Tb", "family": "dipole layers between amorphous silica and largely crystalline hafnia", "design": {"dopant": "Tb", "codopant": "Ba", "share": 75}, "added_cations_1e14_per_cm2": {"Ba": 5.44, "Tb": 1.81}, "method": "Learned potentials made this structure. NEP89 quenched the two films, and PET-MAD relaxed them, and then, with every mass set to 25 u, melted the middle of the stack at 5000 K, held it at 3200 K for 4.5 ps, cooled it to 1400 K in 9 ps and then to 100 K, and relaxed it. r²SCAN in our DFT code at 500 eV (PAW, Γ point, dipole correction) then relaxed it for up to 12 steps, towards 0.12 eV/Å. Atoms tagged 0 stayed where the potentials put them, and those tagged 2 moved as one body. The undoped stacks' and crystalline oxides' values were calculated beforehand in our DFT code, with the same PAW files. A threshold shift is the vacuum step of a blank, which is the same stack with a layer of HfO₂, less this stack's. The learned potential is poor for open 4f shells, so it melted Y in place of Tb, and only the DFT relaxation tells the two apart. There Tb is trivalent, with its 4f electrons held in the core, so their levels are left out of the gap.", "check_against_measurements": "This method missed its check: for six elements, differences between mean shifts were 0.32 V off, where 0.25 was allowed and predicting no change gives 0.44. That supports a large change's direction, and not its size. The other quantities are unchecked. No measured shift was compared for Ba. No measured shift was compared for Tb.", "limits": "There is no silicon channel, gate metal or fixed charge, and the layer was put at the interface by hand. The potentials have no explicit long-range electrostatics. PET-MAD's energies favour large dipoles more than r²SCAN's do, so it probably exaggerates differences between layers. The slab's free faces can set its gap. The melt's height is fixed by an assumed volume for each oxide, which the added thickness mostly repeats.", "note": "This is one small glass. Its step scatters from glass to glass by 0.6 to 1.2 V, depending on the layer, so only the mean of many is a prediction. A state's shares are as our DFT code divides it among the atoms, and another division would give other shares.", "caution": "Some of these results are doubtful; see the notes after them.", "zero_of_the_shifts": "The blank only adds HfO₂ to HfO₂, which should shift nothing, yet its vacuum step lies 0.26 ± 0.05 V from that of the stack with no layer, for an unknown cause. So the zero of these shifts is unsure by about that much, and those from the blank were mostly more negative than the measured ones.", "threshold_shift_of_all_cells_V": {"mean": -1.059, "standard_error": 0.084, "cells": 127, "mean_from_the_stack_with_no_layer": -0.798}, "r2SCAN": {"vacuum_step_hafnia_less_silica_eV": -0.712, "slab_gap_eV": 4.186, "highest_filled_state_shares": {"O": 0.94, "Si": 0.05, "Hf": 0.0, "Ba": 0.01, "Tb": 0.0}, "lowest_empty_state_shares": {"O": 0.57, "Si": 0.04, "Hf": 0.15, "Ba": 0.22, "Tb": 0.02}, "threshold_shift_V": -0.847, "largest_force_left_eV_per_angstrom": 0.153, "dopants": {"Ba": {"effective_coordination_number": 5.99, "oxygen_bond_angstrom": 2.726, "share_of_its_oxygens_on_Si": 0.54, "share_of_its_oxygens_on_Hf": 0.64}, "Tb": {"effective_coordination_number": 6.03, "oxygen_bond_angstrom": 2.329, "share_of_its_oxygens_on_Si": 0.15, "share_of_its_oxygens_on_Hf": 0.92}}, "Si_O_Si_bridges": 43, "oxygens_on_one_Si": 10, "O_O_bonds": 0}, "structure_from_the_learned_potentials": {"cell_angstrom": [10.5, 10.5, 30.0], "elements": "O O Si O O O O Si Si O O Si O O O Si O O Si Si Si O O Si O O O Si O O Si Si O O O O O Si Si O O O Si Si O O Si O O Si O O O O O O O O O Si O Si Si O O O O Si Si O O Si O Hf O Hf O Hf Hf O O Hf Hf O O O O Hf O O O O O O O Hf O Hf O Hf O Hf O O Hf O O Hf O O O Hf O Hf O O O O O Hf O O O Hf O O O O Hf Hf O Hf Hf Hf O O O Hf O O O O O Hf O Ba O Ba Ba O Ba O O O O Ba O Tb Tb O Ba", "tags": "01110100010100111001001000001100110001001010111011101010000110101111011111221112112122221122211211111212211122222222111112111212122112122221122211111111111111111", "positions_angstrom": [[2.293, 9.936, 7.374], [7.802, 0.621, 10.228], [0.017, 5.8, 11.578], [8.941, 6.206, 11.826], [10.026, 10.475, 7.579], [0.196, 4.321, 12.04], [7.614, 9.796, 6.27], [3.198, 8.731, 6.78], [0.568, 2.601, 8.847], [2.224, 8.231, 14.476], [9.346, 1.275, 5.482], [1.742, 7.948, 13.005], [1.461, 1.271, 8.855], [9.196, 4.045, 5.614], [3.661, 2.651, 10.281], [6.373, 6.242, 9.953], [2.993, 5.057, 11.121], [6.15, 9.936, 8.426], [1.002, 10.329, 8.274], [6.991, 3.814, 11.848], [3.392, 6.002, 7.656], [3.493, 7.612, 7.933], [4.614, 5.759, 13.151], [0.441, 7.893, 5.98], [5.853, 1.203, 6.464], [0.282, 7.858, 7.621], [1.754, 5.787, 7.722], [6.083, 5.442, 6.922], [4.983, 6.675, 10.653], [5.195, 0.505, 10.768], [0.398, 6.431, 8.432], [9.341, 2.633, 6.403], [6.848, 4.806, 10.575], [5.676, 2.871, 11.93], [2.081, 8.043, 5.708], [0.166, 2.857, 7.305], [4.703, 9.292, 6.298], [3.004, 4.057, 9.856], [6.062, 10.117, 6.81], [10.09, 9.16, 5.398], [4.238, 0.268, 15.594], [6.029, 2.026, 8.925], [8.885, 1.783, 16.78], [9.2, 10.286, 6.174], [10.047, 0.733, 11.529], [1.485, 3.781, 9.416], [0.071, 9.718, 11.2], [9.614, 5.577, 7.836], [8.224, 2.738, 11.782], [4.478, 1.883, 11.432], [9.68, 2.487, 9.652], [6.267, 6.156, 8.364], [7.591, 2.321, 15.973], [4.55, 5.86, 6.455], [0.688, 9.537, 9.704], [10.116, 6.56, 5.468], [7.469, 5.895, 6.148], [5.995, 3.833, 6.925], [8.076, 2.392, 7.383], [6.32, 0.575, 9.585], [0.399, 6.402, 10.046], [9.087, 5.544, 6.259], [8.937, 1.663, 10.8], [3.85, 4.76, 8.626], [9.264, 8.802, 11.512], [7.382, 7.472, 10.246], [9.575, 0.44, 16.214], [8.171, 7.617, 11.657], [6.465, 2.39, 7.407], [7.089, 4.516, 13.288], [7.15, 7.855, 12.888], [3.922, 6.199, 11.791], [6.42, 4.975, 20.827], [8.209, 0.808, 20.394], [4.696, 0.525, 22.592], [8.188, 1.787, 24.171], [1.071, 4.673, 18.841], [1.162, 5.952, 20.455], [2.819, 3.571, 18.767], [6.434, 2.938, 24.6], [9.904, 1.913, 20.587], [6.65, 8.766, 19.048], [9.934, 4.373, 23.069], [6.547, 1.857, 20.362], [4.696, 5.775, 22.587], [9.941, 0.497, 24.545], [1.185, 0.531, 22.588], [4.69, 7.035, 24.168], [4.151, 5.182, 18.587], [6.502, 9.831, 20.884], [9.944, 8.188, 24.598], [8.192, 8.503, 22.785], [4.693, 8.502, 22.78], [5.365, 7.934, 14.979], [8.518, 1.832, 18.427], [4.689, 1.787, 24.171], [4.825, 9.978, 18.724], [4.542, 5.858, 20.488], [10.011, 9.85, 20.992], [6.373, 6.232, 14.334], [2.956, 10.248, 20.848], [1.186, 1.788, 24.17], [3.511, 7.894, 17.236], [1.185, 3.255, 22.779], [1.188, 7.038, 24.165], [1.399, 2.067, 19.002], [2.884, 4.481, 20.855], [10.03, 3.304, 19.018], [6.445, 0.497, 24.543], [4.688, 3.249, 22.776], [2.938, 5.745, 24.53], [9.941, 9.625, 23.072], [8.184, 5.781, 22.588], [2.937, 4.368, 23.066], [8.186, 3.254, 22.78], [1.18, 5.778, 22.585], [4.135, 2.201, 19.335], [2.99, 3.623, 16.768], [5.261, 7.482, 19.675], [9.936, 8.474, 19.477], [2.873, 7.056, 20.766], [2.938, 8.185, 24.596], [10.11, 2.92, 16.888], [4.872, 0.71, 20.391], [9.988, 4.546, 20.924], [6.439, 5.746, 24.544], [1.01, 7.333, 18.922], [6.438, 8.187, 24.602], [4.845, 9.147, 16.459], [6.444, 9.621, 23.074], [8.196, 0.53, 22.59], [1.081, 0.66, 20.434], [8.321, 5.748, 20.449], [6.437, 4.372, 23.071], [6.722, 8.983, 17.077], [9.936, 2.939, 24.598], [2.938, 0.496, 24.539], [8.19, 7.035, 24.172], [2.937, 2.937, 24.596], [8.119, 7.335, 19.196], [9.95, 7.081, 20.911], [1.191, 8.505, 22.774], [9.935, 5.747, 24.54], [2.942, 9.621, 23.071], [8.153, 6.349, 15.124], [6.356, 3.474, 18.146], [3.025, 7.551, 12.015], [5.141, 2.638, 14.72], [9.493, 4.29, 14.35], [5.471, 5.119, 15.791], [1.634, 0.914, 16.501], [8.413, 9.846, 19.032], [1.182, 9.343, 12.317], [0.677, 6.766, 12.763], [8.493, 4.583, 18.853], [8.587, 8.806, 15.138], [3.781, 1.403, 12.763], [3.636, 5.806, 16.482], [2.938, 8.55, 19.228], [1.021, 9.878, 18.902], [4.547, 9.439, 12.977]]}, "structure_after_r2SCAN": {"cell_angstrom": [10.5, 10.5, 30.0], "elements": "O O Si O O O O Si Si O O Si O O O Si O O Si Si Si O O Si O O O Si O O Si Si O O O O O Si Si O O O Si Si O O Si O O Si O O O O O O O O O Si O Si Si O O O O Si Si O O Si O Hf O Hf O Hf Hf O O Hf Hf O O O O Hf O O O O O O O Hf O Hf O Hf O Hf O O Hf O O Hf O O O Hf O Hf O O O O O Hf O O O Hf O O O O Hf Hf O Hf Hf Hf O O O Hf O O O O O Hf O Ba O Ba Ba O Ba O O O O Ba O Tb Tb O Ba", "tags": "01110100010100111001001000001100110001001010111011101010000110101111011111221112112122221122211211111212211122222222111112111212122112122221122211111111111111111", "positions_angstrom": [[2.293, 9.936, 7.374], [7.879, 0.563, 10.172], [0.031, 5.759, 11.504], [9.008, 6.266, 11.849], [10.026, 10.475, 7.579], [0.142, 4.249, 11.853], [7.614, 9.796, 6.27], [3.198, 8.731, 6.78], [0.568, 2.601, 8.847], [2.452, 7.848, 14.392], [9.346, 1.275, 5.482], [1.902, 7.773, 12.911], [1.461, 1.271, 8.855], [9.196, 4.045, 5.614], [3.667, 2.576, 10.168], [6.547, 6.142, 9.934], [3.099, 4.934, 11.174], [6.15, 9.936, 8.426], [1.002, 10.329, 8.274], [7.12, 3.793, 11.732], [3.392, 6.002, 7.656], [3.493, 7.612, 7.933], [4.522, 5.751, 13.353], [0.441, 7.893, 5.98], [5.853, 1.203, 6.464], [0.282, 7.858, 7.621], [1.754, 5.787, 7.722], [6.083, 5.442, 6.922], [5.238, 6.403, 10.841], [5.289, 0.532, 10.781], [0.398, 6.431, 8.432], [9.341, 2.633, 6.403], [7.188, 4.709, 10.389], [5.689, 3.014, 11.757], [2.081, 8.043, 5.708], [0.166, 2.857, 7.305], [4.703, 9.292, 6.298], [3.025, 4.014, 9.844], [6.062, 10.117, 6.81], [10.09, 9.16, 5.398], [4.675, 0.394, 15.224], [6.029, 2.026, 8.925], [9.386, 2.037, 16.496], [9.2, 10.286, 6.174], [10.162, 0.695, 11.517], [1.495, 3.782, 9.406], [0.211, 9.684, 11.199], [9.614, 5.577, 7.836], [8.232, 2.594, 11.807], [4.529, 1.926, 11.364], [9.688, 2.459, 9.65], [6.267, 6.156, 8.364], [8.129, 2.623, 15.667], [4.55, 5.86, 6.455], [0.808, 9.511, 9.703], [10.116, 6.56, 5.468], [7.469, 5.895, 6.148], [5.995, 3.833, 6.925], [8.076, 2.392, 7.383], [6.376, 0.579, 9.57], [0.421, 6.43, 10.028], [9.087, 5.544, 6.259], [9.004, 1.59, 10.798], [3.85, 4.76, 8.626], [9.385, 8.805, 11.448], [7.501, 7.434, 10.156], [10.047, 0.667, 15.953], [8.259, 7.667, 11.57], [6.465, 2.39, 7.407], [7.185, 4.61, 13.111], [7.224, 8.008, 12.753], [4.021, 6.074, 11.867], [6.997, 5.347, 20.426], [8.765, 1.167, 20.032], [5.282, 0.907, 22.212], [8.774, 2.169, 23.791], [1.625, 5.024, 18.44], [1.743, 6.292, 20.075], [3.39, 3.964, 18.298], [7.02, 3.32, 24.22], [10.467, 2.274, 20.238], [7.235, 9.101, 18.687], [10.52, 4.755, 22.689], [7.107, 2.23, 20.017], [5.282, 6.157, 22.207], [10.527, 0.879, 24.165], [1.771, 0.913, 22.208], [5.276, 7.417, 23.788], [4.631, 5.584, 18.182], [7.063, 10.201, 20.494], [10.53, 8.57, 24.218], [8.778, 8.885, 22.405], [5.279, 8.884, 22.4], [5.539, 7.952, 14.878], [9.045, 2.178, 18.122], [5.275, 2.169, 23.791], [5.417, 10.329, 18.311], [5.097, 6.195, 20.078], [10.585, 10.219, 20.624], [6.731, 6.371, 14.191], [3.541, 10.659, 20.471], [1.772, 2.17, 23.79], [3.904, 8.282, 16.92], [1.771, 3.637, 22.399], [1.774, 7.42, 23.785], [1.973, 2.441, 18.658], [3.453, 4.827, 20.479], [10.609, 3.649, 18.675], [7.031, 0.879, 24.163], [5.274, 3.631, 22.396], [3.524, 6.127, 24.15], [10.527, 10.007, 22.692], [8.77, 6.163, 22.208], [3.523, 4.75, 22.686], [8.772, 3.636, 22.401], [1.766, 6.16, 22.205], [4.714, 2.56, 18.869], [3.445, 3.91, 16.321], [5.806, 7.847, 19.286], [10.503, 8.831, 19.134], [3.446, 7.39, 20.439], [3.524, 8.567, 24.216], [10.648, 3.15, 16.543], [5.443, 1.105, 19.987], [10.574, 4.898, 20.546], [7.025, 6.128, 24.164], [1.573, 7.691, 18.576], [7.024, 8.569, 24.222], [5.35, 9.427, 16.259], [7.03, 10.003, 22.694], [8.782, 0.912, 22.21], [1.647, 1.042, 20.073], [8.903, 6.098, 20.069], [7.023, 4.754, 22.691], [7.29, 9.218, 16.686], [10.522, 3.321, 24.218], [3.524, 0.878, 24.159], [8.776, 7.417, 23.792], [3.523, 3.319, 24.216], [8.694, 7.685, 18.839], [10.526, 7.434, 20.552], [1.777, 8.887, 22.394], [10.521, 6.129, 24.16], [3.528, 10.003, 22.691], [8.489, 6.557, 14.922], [6.911, 3.931, 17.773], [3.151, 7.478, 11.862], [5.268, 2.948, 14.55], [9.738, 4.398, 14.28], [5.908, 5.322, 15.645], [2.092, 1.224, 16.242], [8.978, 10.194, 18.666], [1.284, 9.226, 12.352], [0.818, 6.618, 12.682], [9.1, 4.952, 18.465], [9.126, 8.994, 14.901], [3.825, 1.488, 12.697], [3.963, 6.33, 15.818], [3.49, 8.908, 18.933], [1.576, 10.256, 18.546], [4.647, 9.486, 12.894]]}, "notes_on_the_results": {"known_limit": "Where our DFT code holds a lanthanide's 4f shell in the core, it uses pslibrary's PAW files with an added f projector. That projector was set by agreement with VASP, so a repeat in VASP isn't wholly independent. "}, "run_times": ["melt and quench of 2 cells with the learned potential PET-MAD, 64 runs (161 atoms): 2,252 to 5,806 s each on 4 vCPUs (AMD EPYC, Intel Xeon).", "r²SCAN relaxation in our DFT code, 127 runs (161 atoms): 147 to 1,047 s each on 16 vCPUs (AMD EPYC, Intel Xeon).", "HSE06 single point in our DFT code, 4 runs (161 atoms): 501 to 868 s each on 16 vCPUs (AMD EPYC, Intel Xeon)."]}